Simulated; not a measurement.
{"material": "amorphous SiO₂/largely crystalline HfO₂ with an oxide layer of Be, at 3.6×10¹⁴ cations/cm²", "family": "thinner and thicker dipole layers between amorphous silica and largely crystalline hafnia", "design": {"dopant": "Be", "codopant": null, "share": 50, "cations": 4}, "added_cations_1e14_per_cm2": {"Be": 3.63}, "method": "Learned potentials made this structure. NEP89 quenched the two films, and PET-MAD relaxed them, and then, with every mass set to 25 u, melted the middle of the stack at 5000 K, held it at 3200 K for 4.5 ps, cooled it to 1400 K in 9 ps and then to 100 K, and relaxed it. r²SCAN at 500 eV (PAW, Γ point, dipole correction) then relaxed it for up to 12 steps, towards 0.12 eV/Å. Atoms tagged 0 stayed where the potentials put them, and those tagged 2 moved as one body. The undoped stacks' and crystalline oxides' values were calculated beforehand in the DFT code, with the same PAW files. A threshold shift is the vacuum step of a blank, which is the same stack with a layer of HfO₂, less this stack's. The blank's layer has as many cations as this one. What HSE06 adds to the blank is taken from a blank with eight. No cell was tested for whether bonds still join the silica to the hafnia.", "check_against_measurements": "At this dose the method failed its check. With La, Al and Y, mean shifts from the blank were 0.165 V off, where predicting no shift gives 0.166, though the three came out in the measured order. From the stack with no layer, which wasn't the check's zero, they were 0.05 V off. The measured values were interpolated or scaled from other doses, and the other elements and quantities are unchecked at this one. No measured shift was compared for Be.", "limits": "There is no silicon channel, gate metal or fixed charge, and the layer was put at the interface by hand. The potentials have no explicit long-range electrostatics. PET-MAD's energies favour large dipoles more than r²SCAN's do, so it probably exaggerates differences between layers. The slab's free faces can set its gap. The melt's height is fixed by an assumed volume for each oxide, which the added thickness mostly repeats.", "note": "This is one small glass. Its step scatters from glass to glass by 0.6 to 1.2 V, depending on the layer, so only the mean of many is a prediction. A state's shares are as the DFT code divides it among the atoms, and another division would give other shares.", "zero_of_the_shifts": "The blank only adds HfO₂ to HfO₂, which should shift nothing, yet its vacuum step lies 0.21 ± 0.05 V from that of the stack with no layer, for an unknown cause. So the zero of these shifts is unsure by about that much, and those from the blank were mostly more negative than the measured ones.", "threshold_shift_of_all_cells_V": {"mean": 0.007, "standard_error": 0.064, "cells": 128, "mean_from_the_stack_with_no_layer": 0.22}, "r2SCAN": {"vacuum_step_hafnia_less_silica_eV": -2.398, "slab_gap_eV": 3.909, "highest_filled_state_shares": {"Si": 0.0, "O": 0.93, "Hf": 0.05, "Be": 0.02}, "lowest_empty_state_shares": {"Si": 0.0, "O": 0.44, "Hf": 0.56, "Be": 0.0}, "threshold_shift_V": 1.218, "largest_force_left_eV_per_angstrom": 0.033, "dopants": {"Be": {"effective_coordination_number": 3.12, "oxygen_bond_angstrom": 1.58, "share_of_its_oxygens_on_Si": 0.0, "share_of_its_oxygens_on_Hf": 1.0}}, "Si_O_Si_bridges": 46, "oxygens_on_one_Si": 4, "O_O_bonds": 0}, "structure_from_the_learned_potentials": {"cell_angstrom": [10.5, 10.5, 27.0], "elements": "Si O O O O O O O O O Si Si O Si O O O O O Si O O Si Si Si O O Si O O O O O Si Si Si Si O O O Si O Si O O Si O Si O O O O O O O Si Si O O Si O Si Si O O Si O O O O O Si Hf Hf O Hf Hf O O O Hf O Hf O O O O O O O O O O O Hf Hf O O O O O O O O O O O Hf O O O Hf O Hf Hf O Hf O O Hf O Hf Hf O O Hf O O Hf O O Hf Hf O Hf O O O Hf O Hf O O Hf O Be Be O O Be O Be", "tags": "01001000000011111010000110011010001111010101011010101011001001100001111011121212221222222221112211222112122112121211121212221112211121211112122111111111", "positions_angstrom": [[1.001, 0.464, 6.236], [0.715, 9.556, 10.229], [0.733, 9.462, 5.61], [10.414, 1.648, 5.895], [0.209, 9.295, 12.845], [9.079, 9.995, 8.574], [3.467, 5.588, 7.449], [7.79, 6.24, 5.248], [2.524, 7.428, 5.623], [0.857, 7.606, 7.561], [3.625, 1.691, 6.7], [9.263, 5.832, 5.831], [0.121, 5.708, 12.432], [4.258, 9.612, 11.653], [6.49, 2.199, 12.364], [8.216, 4.132, 12.677], [5.232, 4.931, 10.975], [1.061, 4.887, 7.798], [0.745, 3.413, 13.92], [0.24, 6.236, 8.191], [2.949, 3.075, 7.187], [9.174, 3.035, 7.928], [0.988, 7.881, 5.959], [6.507, 5.794, 10.453], [3.7, 4.394, 11.009], [4.939, 6.402, 5.3], [7.831, 2.153, 5.87], [0.183, 2.042, 11.302], [0.365, 6.105, 9.831], [4.55, 7.909, 7.38], [5.051, 1.826, 10.133], [6.599, 3.22, 7.928], [0.977, 0.293, 7.842], [2.572, 4.368, 8.061], [7.958, 2.724, 11.914], [0.026, 0.025, 9.12], [0.886, 5.207, 11.131], [7.465, 9.114, 10.47], [10.41, 6.859, 5.239], [7.873, 8.797, 13.093], [3.802, 6.824, 6.415], [7.95, 2.555, 10.281], [9.294, 2.764, 6.304], [7.592, 4.899, 9.612], [5.089, 1.95, 6.032], [6.995, 8.311, 11.831], [3.115, 4.017, 9.529], [7.906, 3.385, 8.905], [0.587, 3.588, 10.993], [3.947, 0.714, 7.933], [2.718, 9.203, 11.957], [9.305, 6.053, 7.455], [10.349, 1.446, 9.842], [6.349, 5.993, 7.41], [2.493, 5.381, 11.49], [4.997, 1.947, 11.758], [7.565, 9.588, 8.904], [6.233, 4.165, 5.473], [1.292, 1.018, 11.943], [6.339, 5.727, 5.804], [6.504, 0.295, 8.678], [4.972, 0.537, 9.162], [1.239, 9.86, 11.759], [2.498, 0.951, 5.788], [7.126, 8.416, 7.885], [6.422, 2.822, 6.341], [9.533, 4.225, 5.579], [7.22, 6.692, 11.614], [5.726, 6.98, 9.639], [9.52, 0.328, 15.236], [4.429, 9.791, 10.038], [5.906, 7.376, 8.115], [8.734, 7.232, 17.7], [1.916, 1.656, 17.875], [9.346, 1.894, 12.27], [8.715, 7.034, 21.333], [5.868, 2.026, 17.957], [1.711, 8.288, 19.748], [2.828, 6.977, 16.895], [1.715, 0.314, 19.943], [3.464, 9.7, 20.232], [5.214, 8.288, 19.75], [9.616, 4.841, 13.883], [10.467, 5.884, 21.756], [3.464, 3.077, 21.703], [8.714, 5.562, 19.947], [10.464, 8.324, 21.705], [5.212, 3.038, 19.747], [6.96, 3.076, 21.703], [6.964, 8.326, 21.708], [3.465, 0.637, 21.757], [5.177, 5.47, 16.429], [3.843, 1.8, 17.864], [3.22, 4.513, 18.091], [3.464, 4.449, 20.232], [10.464, 9.699, 20.235], [1.835, 3.035, 16.393], [0.988, 5.48, 15.388], [10.465, 3.076, 21.701], [6.963, 0.637, 21.761], [1.715, 3.039, 19.747], [8.571, 8.688, 16.378], [1.689, 0.27, 16.502], [3.465, 5.886, 21.759], [3.313, 4.445, 14.644], [8.713, 8.288, 19.75], [5.216, 0.313, 19.943], [0.27, 1.999, 15.326], [4.488, 0.55, 12.379], [5.213, 5.563, 19.944], [8.26, 5.506, 16.817], [6.964, 9.699, 20.237], [10.459, 4.404, 18.171], [1.716, 7.034, 21.33], [8.905, 0.092, 17.184], [9.272, 3.35, 15.466], [5.389, 8.626, 17.647], [8.713, 0.312, 19.948], [5.557, 2.576, 16.143], [5.215, 1.784, 21.33], [4.957, 8.059, 15.907], [8.714, 1.784, 21.332], [5.214, 7.034, 21.333], [6.962, 5.887, 21.757], [3.505, 9.412, 18.118], [1.656, 8.749, 17.216], [6.694, 7.04, 17.976], [10.465, 0.637, 21.757], [1.715, 1.786, 21.33], [10.433, 9.659, 18.16], [6.805, 4.038, 18.131], [1.546, 5.442, 17.388], [6.963, 4.45, 20.232], [10.246, 1.824, 17.374], [10.465, 4.45, 20.231], [5.4, 8.577, 12.131], [6.818, 10.026, 18.041], [9.515, 6.807, 14.52], [9.442, 8.88, 14.284], [1.717, 5.564, 19.94], [8.77, 3.553, 17.431], [3.46, 8.327, 21.702], [8.713, 3.038, 19.748], [4.039, 3.799, 16.285], [0.824, 8.36, 15.413], [0.449, 6.912, 15.13], [4.256, 6.734, 16.151], [7.774, 1.742, 17.389], [0.296, 7.038, 17.715], [6.554, 5.562, 17.235], [3.875, 3.104, 11.99], [1.832, 4.391, 14.512]]}, "structure_after_r2SCAN": {"cell_angstrom": [10.5, 10.5, 27.0], "elements": "Si O O O O O O O O O Si Si O Si O O O O O Si O O Si Si Si O O Si O O O O O Si Si Si Si O O O Si O Si O O Si O Si O O O O O O O Si Si O O Si O Si Si O O Si O O O O O Si Hf Hf O Hf Hf O O O Hf O Hf O O O O O O O O O O O Hf Hf O O O O O O O O O O O Hf O O O Hf O Hf Hf O Hf O O Hf O Hf Hf O O Hf O O Hf O O Hf Hf O Hf O O O Hf O Hf O O Hf O Be Be O O Be O Be", "tags": "01001000000011111010000110011010001111010101011010101011001001100001111011121212221222222221112211222112122112121211121212221112211121211112122111111111", "positions_angstrom": [[1.001, 0.464, 6.236], [0.718, 9.585, 10.204], [0.733, 9.462, 5.61], [10.414, 1.648, 5.895], [0.062, 9.382, 12.758], [9.079, 9.995, 8.574], [3.467, 5.588, 7.449], [7.79, 6.24, 5.248], [2.524, 7.428, 5.623], [0.857, 7.606, 7.561], [3.625, 1.691, 6.7], [9.263, 5.832, 5.831], [0.068, 5.771, 12.394], [4.174, 9.607, 11.632], [6.453, 2.17, 12.367], [8.099, 4.179, 12.51], [5.209, 4.919, 10.983], [1.061, 4.887, 7.798], [0.543, 3.504, 13.762], [0.24, 6.236, 8.191], [2.949, 3.075, 7.187], [9.174, 3.035, 7.928], [0.988, 7.881, 5.959], [6.489, 5.775, 10.459], [3.674, 4.386, 11.01], [4.939, 6.402, 5.3], [7.831, 2.153, 5.87], [0.136, 2.083, 11.289], [0.351, 6.135, 9.825], [4.55, 7.909, 7.38], [5.032, 1.818, 10.136], [6.599, 3.22, 7.928], [0.977, 0.293, 7.842], [2.572, 4.368, 8.061], [7.892, 2.714, 11.862], [0.015, 0.047, 9.106], [0.855, 5.232, 11.114], [7.412, 9.107, 10.455], [10.41, 6.859, 5.239], [7.669, 8.904, 13.041], [3.802, 6.824, 6.415], [7.905, 2.504, 10.247], [9.294, 2.764, 6.304], [7.59, 4.885, 9.631], [5.089, 1.95, 6.032], [6.873, 8.307, 11.779], [3.102, 4.009, 9.532], [7.906, 3.385, 8.905], [0.521, 3.625, 10.954], [3.947, 0.714, 7.933], [2.634, 9.236, 11.976], [9.305, 6.053, 7.455], [10.316, 1.461, 9.84], [6.349, 5.993, 7.41], [2.459, 5.37, 11.486], [4.959, 1.929, 11.754], [7.565, 9.588, 8.904], [6.233, 4.165, 5.473], [1.242, 1.067, 11.95], [6.339, 5.727, 5.804], [6.504, 0.295, 8.678], [4.968, 0.533, 9.157], [1.174, 9.912, 11.739], [2.498, 0.951, 5.788], [7.126, 8.416, 7.885], [6.422, 2.822, 6.341], [9.533, 4.225, 5.579], [7.176, 6.697, 11.626], [5.718, 6.961, 9.635], [9.258, 0.442, 15.078], [4.377, 9.801, 10.028], [5.906, 7.376, 8.115], [8.459, 7.309, 17.5], [1.635, 1.792, 17.685], [9.294, 1.925, 12.266], [8.424, 7.146, 21.123], [5.593, 2.156, 17.725], [1.42, 8.4, 19.538], [2.563, 7.09, 16.734], [1.423, 0.426, 19.733], [3.173, 9.812, 20.022], [4.923, 8.4, 19.54], [9.401, 4.971, 13.757], [10.176, 5.996, 21.546], [3.173, 3.19, 21.493], [8.423, 5.674, 19.737], [10.173, 8.436, 21.495], [4.921, 3.15, 19.537], [6.669, 3.188, 21.493], [6.672, 8.439, 21.498], [3.174, 0.749, 21.547], [4.888, 5.593, 16.256], [3.568, 1.939, 17.616], [2.94, 4.624, 17.899], [3.173, 4.561, 20.022], [10.173, 9.811, 20.025], [1.549, 3.177, 16.225], [0.712, 5.584, 15.219], [10.174, 3.188, 21.491], [6.672, 0.749, 21.552], [1.423, 3.151, 19.537], [8.32, 8.795, 16.223], [1.409, 0.408, 16.308], [3.174, 5.999, 21.549], [3.047, 4.609, 14.465], [8.422, 8.401, 19.54], [4.925, 0.425, 19.733], [0.034, 2.092, 15.121], [4.456, 0.529, 12.375], [4.922, 5.675, 19.734], [7.974, 5.602, 16.579], [6.672, 9.811, 20.027], [10.161, 4.528, 17.969], [1.424, 7.146, 21.12], [8.628, 0.21, 17.002], [9.032, 3.449, 15.265], [5.109, 8.726, 17.429], [8.422, 0.424, 19.738], [5.309, 2.73, 15.922], [4.924, 1.896, 21.12], [4.668, 8.166, 15.694], [8.423, 1.897, 21.122], [4.922, 7.146, 21.123], [6.671, 6.0, 21.547], [3.23, 9.544, 17.916], [1.39, 8.876, 17.041], [6.418, 7.14, 17.775], [10.174, 0.749, 21.547], [1.424, 1.898, 21.12], [10.173, 9.796, 17.966], [6.524, 4.162, 17.925], [1.272, 5.559, 17.209], [6.672, 4.562, 20.022], [9.968, 1.942, 17.188], [10.174, 4.562, 20.021], [5.274, 8.515, 12.07], [6.532, 10.132, 17.839], [9.276, 6.936, 14.362], [9.247, 9.01, 14.164], [1.426, 5.676, 19.73], [8.496, 3.654, 17.205], [3.169, 8.44, 21.492], [8.422, 3.15, 19.538], [3.761, 3.917, 16.08], [0.604, 8.45, 15.259], [0.211, 7.02, 14.944], [3.968, 6.842, 15.946], [7.489, 1.852, 17.156], [0.016, 7.156, 17.537], [6.278, 5.677, 17.024], [3.843, 3.09, 11.99], [1.572, 4.532, 14.325]]}, "run_times": ["melt and quench of 2 cells with the learned potential PET-MAD, 64 runs (152 atoms): 2,042 to 4,110 s each on 4 vCPUs (AMD EPYC, Intel Xeon).", "r²SCAN relaxation, 128 runs (152 atoms): 95 to 919 s each on 16 vCPUs (AMD EPYC, Intel Xeon).", "HSE06 single point, 4 runs (152 atoms): 384 to 696 s each on 16 vCPUs (AMD EPYC, Intel Xeon)."]}